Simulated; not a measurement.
{"formula": "MgRh6Si4", "space_group": "P-6m2", "property": "Bader charges", "method": {"name": "r²SCAN, with Bader's analysis of the density", "program": "our DFT code", "known_error": "In our tests on over 100 crystals, our DFT code's and VASP's mean charges of an element differed by 0.01 e in the median, and by about 0.3 e at most, in perchlorates, where our DFT code's match a calculation with all the electrons."}, "notes": ["Sites are numbered by element in the order of the structure's list, and are given only where an element's atoms differ by 0.05 e or more.", "A Bader charge is not an oxidation state: in a salt it's usually smaller, and in an alloy it also counts how the atoms share the space.", "Our own script averages the atoms' charges, and gives any maximum of the density on a bond between two like atoms of a non-metal or metalloid to those atoms.", "Electrons between the atoms, as in an electride, count as an atom's unless the density has a maximum there."], "values": {"mean_charges_e": {"Mg": 1.65, "Rh": -0.82, "Si": 0.81}, "charges_of_unlike_sites_e": {"Rh1": -0.73, "Rh2": -0.91, "Si1": 0.9, "Si2": 0.79}, "mean_basin_volumes_Å3": {"Mg": 6.2, "Rh": 17.5, "Si": 10.8}}, "structure": {"cell": {"a": 6.992, "c": 3.643}, "sites": [["Mg", "1a", 0, 0, 0], ["Rh", "3j", 0.5337, 0.4663, 0], ["Rh", "3k", 0.1928, 0.8072, 0.5], ["Si", "1c", "1/3", "2/3", 0], ["Si", "3k", 0.8009, 0.1991, 0.5]], "relaxed_in": "r²SCAN", "starting_structure": "a calculated one, made by putting other elements into a structure from the Materials Project or the Crystallography Open Database and relaxing it with the learned potential PET-OMat"}, "ground_state": {"method": "r²SCAN", "program": "our DFT code", "energy_above_hull_meV_per_atom": 0, "magnetic_order": "none"}, "repeats": [{"of": "Bader's analysis", "report": ["The program critic2 divided VASP's r²SCAN density of our DFT code's structure among the atoms by Bader's method.", "Bader charges, in e, as each element's mean: Mg +1.61, Rh −0.86 and Si +0.88.", "Where an element's atoms differ, their charges by site are: Rh1 −0.79, Rh2 −0.93, Si1 +0.97 and Si2 +0.85."]}], "run_times": {"this_property": ["Our DFT code, r²SCAN single point with Bader charges (11 atoms, 686 k-points): 52 s on 4 vCPUs (AMD EPYC)."]}}